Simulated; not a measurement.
{"formula": "LuBiO3", "space_group": "Pnma", "property": "point defect", "of": {"defect": "interstitial O"}, "method": {"name": "HSE06 supercell at one k-point, with the atoms held where r²SCAN left them after a search in PBEsol, and corrected for its size", "program": "VASP 6.6.1, with our DFT code for the band gap and the permittivities, and pydefect 0.10.1 for the correction"}, "notes": ["Charges from 0 to −2 were calculated, in a supercell of 80 atoms whose images lie 11.4 Å apart. There, at one mean-value k-point, away from Γ, VASP relaxed nine defect structures with PBEsol, and then, with r²SCAN, the best at each charge that the defect held. A relaxation stops, often at its first step in the second functional, once it is predicted to gain under 4 meV more in the first or 8 meV in the second, and that gain is counted. One that runs out of steps may have up to 50 meV left. The size correction (after Kumagai and Oba) uses a static permittivity of 25 to 45 by axis.", "Only its likeliest places were calculated, so a lower one may have been missed. Only the nearest neighbours are listed, so longer bonds may be left out.", "In such a compound of Bi, HSE06's gap may be too wide as well as too narrow, and the levels' depths err with it.", "The remaining notes are on the crystal's structure and ground state.", "With spin–orbit coupling a gap in r²SCAN is usually too narrow, so it needn't be nearer the real one than the gap without."], "caution": "Some of these results are doubtful; see the notes after them.", "values": {"host_band_gap_eV": 3.96, "stable_charges": [0, -2], "further_charges_may_be_stable": true, "transition_levels": [{"charges": "0/-2", "above_valence_band_eV": 1.01, "below_conduction_band_eV": 2.95}]}, "structure": {"cell": {"a": 6.122, "b": 8.282, "c": 5.683}, "sites": [["Lu", "4a", 0, 0, 0], ["Bi", "4c", 0.0333, 0.25, 0.4878], ["O", "4c", 0.4538, 0.25, 0.639], ["O", "8d", 0.1828, 0.5635, 0.669]], "relaxed_in": "r²SCAN", "starting_structure": "a calculated one from the Open Quantum Materials Database"}, "ground_state": {"method": "r²SCAN", "program": "our DFT code", "energy_above_hull_meV_per_atom": 36, "magnetic_order": "none"}, "notes_on_the_results": {"notes": ["VASP then ran HSE06 on four of the defect's structures and on the perfect cell, with the atoms held. Those are the states that were stable in r²SCAN or might become so, and the hybrid hasn't tested any other charge. The valence-band top is the perfect cell's highest level, moved by r²SCAN's step from its k-point to the true top, and the gap of 4.0 eV is HSE06's by our DFT code. These values leave out spin–orbit coupling, which narrows the ground state's gap by 0.46 eV.", "As the Fermi level rises through the gap, the defect's charge goes from 0 to −2. (0/−2) lies 1.01 eV above the valence-band top and 2.95 eV below the conduction-band bottom. It takes more than one electron at once (negative U), and there the charge −1 lies 0.36 eV higher. No positive state was found to be stable in the gap.", "Counting from the valence-band top, the study from r²SCAN's energies, in the same gap, has (0/−2) at 0.94 eV.", "At a charge of −2, it has 2 Bi at 2.11 to 2.37 Å, 2 Lu at 2.27 to 2.32 Å and 3 O at 2.49 to 2.57 Å, and one O atom has moved 1.2 Å away from it. At a charge of 0, it has 1 O at 1.51 Å.", "At a charge of 0, HSE06 leaves a force of 1.2 eV/Å, net of any in the perfect cell, on an atom, so that state might gain up to some tenths of an eV by relaxing.", "No run was made at a positive charge, since the search stops where PBEsol shows no level of the defect's own for more holes, so such a state isn't ruled out.", "Another form of this crystal is 5 meV per atom lower, so this one may be unstable to a distortion that this supercell can't hold.", "The remaining notes are on the crystal's structure and ground state.", "Without spin–orbit coupling, a wide gap in r²SCAN of an oxide of Bi is typically within about 10% of the measured edge of absorption."], "on_the_method": {"known_error": "This sort of defect wasn't checked systematically, but donors' levels deeper than 0.1 eV were 0.3 eV from measured ones on average, and anion vacancies' 0.5 eV."}}, "run_times": {"this_property": ["Our DFT code, r²SCAN single point (20 atoms, 36 k-points): 10 s on 4 vCPUs (AMD EPYC).", "Our DFT code, HSE06 single point with band energies (20 atoms, 24 k-points, bands at 3 k-points): 95 s on 16 vCPUs (AMD EPYC).", "Our DFT code, r²SCAN single point with band energies (20 atoms, 64 k-points, bands at 4 k-points): 17 s on 4 vCPUs (AMD EPYC).", "Our DFT code, r²SCAN DFPT Γ-point phonons, permittivity and Born charges with their ground state (20 atoms, 36 k-points, further k-points of its own for the field's response): 74 s on 16 vCPUs (AMD EPYC).", "pydefect, finite-size charge corrections, 18 runs: 2 to 4 s each on 4 vCPUs (AMD EPYC), summing to 53 s.", "Its runs, timed or not, include those on the perfect crystal, and the semilocal search for the defect's structures."]}}